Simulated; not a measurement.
{"formula": "Y3CuO6", "space_group": "P-1", "property": "point defect", "of": {"defect": "N on O's site", "site": ["O", "2i", 0.1499, 0.2904, 0.388]}, "method": {"name": "HSE06 supercell at one k-point, with the atoms held where r²SCAN left them after a search in PBEsol, and corrected for its size", "program": "VASP 6.6.1, with our DFT code for the band gap and the permittivities, and pydefect 0.10.1 for the correction", "known_error": "Only two deep acceptors' levels were checked, which were 0.06 and 0.13 eV deeper than measured."}, "notes": ["Only the nearest neighbours are listed, so longer bonds may be left out.", "The remaining notes are on the crystal's structure and ground state.", "In our tests on oxides and fluorides of Cu or Ag that is beyond divalent, the gap in r²SCAN was typically 45 to 65% narrower than HSE06's, which may itself be too wide."], "caution": "Some of these results are doubtful; see the notes after them.", "values": {"host_band_gap_eV": 2.26, "stable_charges": null, "transition_levels": [{"charges": "+3/+2", "above_valence_band_eV": 0.1, "below_conduction_band_eV": 2.15}, {"charges": "+2/0", "above_valence_band_eV": null, "below_conduction_band_eV": null}, {"charges": "0/-1", "above_valence_band_eV": 2.08, "below_conduction_band_eV": 0.18}]}, "structure": {"cell": {"a": 3.579, "b": 5.394, "c": 6.826, "alpha": 91.11, "beta": 102.29, "gamma": 91.53}, "sites": [["Y", "1a", 0, 0, 0], ["Y", "2i", 0.3908, 0.468, 0.73], ["Cu", "1b", 0, 0, 0.5], ["O", "2i", 0.1236, 0.8049, 0.302], ["O", "2i", 0.1499, 0.2904, 0.388], ["O", "2i", 0.4798, 0.7428, 0.9788]], "relaxed_in": "r²SCAN", "starting_structure": "a calculated one from the Open Quantum Materials Database"}, "ground_state": {"method": "r²SCAN", "program": "our DFT code", "energy_above_hull_meV_per_atom": 20, "magnetic_order": "none"}, "notes_on_the_results": {"notes": ["Charges from +3 to −1 were calculated, in a supercell of 60 atoms whose images lie 9.9 Å apart. There, at one mean-value k-point, away from Γ, VASP relaxed 21 defect structures with PBEsol, and then, with r²SCAN, the best at each charge that the defect held. A relaxation stops, often at its first step in the second functional, once it is predicted to gain under 4 meV more in the first or 8 meV in the second, and that gain is counted. One that runs out of steps may have up to 50 meV left. The size correction (after Kumagai and Oba) uses a static permittivity of 12 to 21 by axis. Of three sites it is on the one that is lowest at a charge of −1, by 0.07 and 1.30 eV in PBEsol. Its other charges were started only there, and on another site its levels may differ.", "VASP then ran HSE06 on five of the defect's structures and on the perfect cell, with the atoms held. Those are the states that were stable in r²SCAN or might become so, and the hybrid hasn't tested any other charge. The valence-band top is the perfect cell's highest level, moved by r²SCAN's step from its k-point to the true top, and the gap of 2.3 eV is HSE06's by our DFT code.", "The study in r²SCAN has these doubts. The closed shell at a charge of +1 came out unstable beside a stable open one, from whose structure it wasn't started. So a lower form or spin of it may have been missed, and its energy and levels aren't settled. That charge may be the lowest in mid-gap, so the energy there isn't settled. The hybrid ran only on its structures, so a level beside a charge of +1 isn't settled here either.", "As the Fermi level rises through the gap, the defect's charge seems to go from +3 to +2, then 0, then −1. (+3/+2) lies 0.10 eV above the valence-band top and 2.15 eV below the conduction-band bottom. (+2/0) isn't settled, and came out 1.86 eV above the valence-band top and 0.40 eV below the conduction-band bottom. It takes more than one electron at once (negative U), and there the charge +1 lies 0.24 eV higher. (0/−1) lies 2.08 eV above the valence-band top and 0.18 eV below the conduction-band bottom.", "Counting from the valence-band top, the study from r²SCAN's energies, in the same gap, has (+3/+2) at 0.35 eV; (+2/0) at 1.75 eV; (0/−1) at 2.01 eV. Not all of that study's levels are settled.", "At a charge of −1, it has 1 Cu at 1.87 Å and 4 Y at 2.34 to 2.57 Å, where O had 1 Cu at 1.87 Å and 3 Y at 2.35 to 2.47 Å. At a charge of 0, with one unpaired electron and 68% of the atoms' spin on one N, it has 1 Cu at 1.82 Å and 3 Y at 2.45 to 2.54 Å, where O had 1 Cu at 1.87 Å and 3 Y at 2.35 to 2.47 Å. At a charge of +2, with one unpaired electron and 70% of the atoms' spin on one N and one O, it has 1 O at 1.31 Å, 1 Cu at 1.85 Å and 2 Y at 2.53 to 2.63 Å, where O had 1 Cu at 1.87 Å and 3 Y at 2.35 to 2.47 Å (of which 1 Y is now 2.72 Å away), and one O atom has moved 1.6 Å towards the defect's site. At a charge of +3, it has 1 O at 1.25 Å, 1 Cu at 1.81 Å and 1 Y at 2.57 Å, where O had 1 Cu at 1.87 Å and 3 Y at 2.35 to 2.47 Å (of which 2 Y are now 2.68 to 2.81 Å away), and lies 0.3 Å off the site, and one O atom has moved 1.9 Å towards the defect's site.", "At a charge of +3, HSE06 leaves a force of 1.3 eV/Å, net of any in the perfect cell, on an atom, so that state might gain up to some tenths of an eV by relaxing.", "That near the valence-band top, and at so high a charge, (+3/+2) may not lie in the gap at all, given the error of the correction for the cell's size. Not every starting structure settled in the search for a distortion that traps an electron at a charge of +1, so a lower state at a charge of 0 may have been missed.", "In the study in r²SCAN, the last hole at a charge of +3 is bound hardly more deeply, if at all, than one that traps itself in the perfect crystal, which gains at least 0.58 eV with its self-interaction avoided. So it may belong or pass to the host, and that charge may not be stable. In the study in r²SCAN, the last electron at a charge of −1 is bound hardly more deeply, if at all, than one that traps itself in the perfect crystal, which gains at least 0.42 eV with its self-interaction avoided. So it may belong or pass to the host, and that charge may not be stable."]}, "run_times": {"this_property": ["Our DFT code, r²SCAN single point (10 atoms, 84 k-points): 9 s on 4 vCPUs (AMD EPYC).", "Our DFT code, HSE06 single point with band energies (10 atoms, 128 k-points, bands at 1 k-point): 2.6 min on 16 vCPUs (AMD EPYC).", "Our DFT code, r²SCAN single point with band energies (10 atoms, 144 k-points, bands at 4 k-points): 10 s on 4 vCPUs (AMD EPYC).", "Our DFT code, r²SCAN DFPT Γ-point phonons, permittivity and Born charges with their ground state (10 atoms, 192 k-points, further k-points of its own for the field's response): 38 s on 16 vCPUs (Intel Xeon).", "pydefect, finite-size charge corrections, 25 runs: 2 to 3 s each on 4 vCPUs, summing to 53 s.", "Its runs, timed or not, include those on the perfect crystal, and the semilocal search for the defect's structures."]}}